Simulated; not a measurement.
{"formula": "VMoRh3", "space_group": "C2/c", "property": "optical response and colour of a metal", "method": {"name": "r²SCAN", "program": "dft", "known_error": "In our tests on 21 metals, its reflectance near 633 nm missed the measured one by 4 percentage points in the median, but by 19 to 28 in copper, TiN and AuAl₂, and in an earlier test by 38 in VN."}, "notes": ["The spectrum is that of independent particles, without local fields or spin–orbit coupling. The free electrons' damping isn't calculated, but taken as 0.1 eV. The transitions between bands are smeared by 0.1 eV, and their lifetimes, which would smooth peaks and dips, are left out.", "A reflectance is a flat surface's at normal incidence, and the colour is that of its mirror reflection in daylight. They and ε are means over polarisations. The film is free-standing and has that mean ε, and the sunlight is AM1.5G. The sphere is far smaller than the wavelength, and a value for a range is a mean over photon energy.", "The lowest plasmon is taken as the first energy at which ε₁ rises through zero with an ε₂ under 2, or under 5 if that zero is sharp. The strongest peak of energy loss can lie far higher. Over 8 eV ε₁ often grazes zero, so the plasmon can be many eV wide, and another zero could have counted. Its energy hasn't been tested against measurement."], "values": {"unscreened_plasma_energy_of_free_electrons_eV": 5.01, "least_unscreened_plasma_energy_over_polarisations_eV": 3.9, "polarisation_of_plasmon_and_onset": "in the direction in which the crystal conducts best", "lowest_plasmon_eV": 9.85, "interband_onset_eV": null, "reflectance_percent": {"450 nm": 69, "550 nm": 67, "633 nm": 69, "650 nm": 69}, "permittivity_at_633_nm": {"ε1": -5.5, "ε2": 51}, "interband_ε2": {"0.5 eV": 102, "0.75 eV": 51, "1 eV": 44, "1.25 eV": 46, "1.5 eV": 49, "2 eV": 49, "3 eV": 28, "5 eV": 8.1}, "plasmonic_quality_−ε1/ε2_at_633_nm": 0.11, "colour_CIELAB": {"L*": 86, "a*": 1, "b*": -1, "C*": 1}, "sunlight_absorbed_by_an_opaque_piece_percent": 31, "daylight_through_a_10_nm_film_percent": 8, "width_of_hyperbolic_range_eV": 0.0, "absorption_of_a_small_sphere_in_water_um2_per_um3": {"400 to 700 nm": 6.6, "700 to 1350 nm": 2.8}, "mean_interband_ε2_from_800_to_2500_nm": 53}, "structure": {"cell": {"a": 4.618, "b": 13.774, "c": 4.616, "beta": 107.95}, "sites": [["V", "4e", 0, 0.1432, 0.25], ["Mo", "4e", 0, 0.3529, 0.25], ["Rh", "4e", 0, 0.5538, 0.25], ["Rh", "4e", 0, 0.7501, 0.25], ["Rh", "4e", 0, 0.9458, 0.25]], "relaxed_in": "r²SCAN", "starting_structure": "a calculated one from the Alexandria database"}, "ground_state": {"method": "r²SCAN", "program": "dft", "energy_above_hull_meV_per_atom": 75, "magnetic_order": "none"}, "notes_on_the_results": {"notes": ["The free electrons' plasma energy is 5.01 eV (6.0 at 51° from c, 4.9 at 33° from a and 3.9 along b). The plasmon is given for light polarised in the direction in which the crystal conducts best. That polarisation's ε₁ first rises through zero at 1.28 eV, but with an ε₂ of 44 that is too damped to count as a plasmon. The lowest zero that is sharp, or has little loss, is the plasmon at 9.85 eV.", "For light polarised in the direction in which the crystal conducts best, the ε₂ of the transitions between bands is already over 1 at 0.3 eV, the lowest energy that is looked at, so no onset is given. A clear window, in which it stays under 1 just above the plasmon, is looked for only where the plasmon lies under 5 eV.", "At 633 nm, depending on the polarisation, the reflectance runs from 66 to 72%, a contrast of 5 points by the unrounded values.", "The absorption of a small sphere of it in water has no strong, clear peak between 0.5 and 5 eV, but rises to 46 μm² per μm³ by 5 eV. The sphere's plasmon needs ε₁ near −3.5 and a small ε₂.", "From 0.88 eV to 1.27 eV, ε₁ is negative for one polarisation and positive for another, and that is the widest of several such stretches. But to count as hyperbolic it has to be larger in size than ε₂ in both, and no such range is 0.05 eV wide. Within that stretch it comes nearest at 1.08 eV, where ε is −15 + 44i at 54° from a and 17 + 59i along b."]}, "run_times": {"this_property": ["r²SCAN single point with independent-particle optics (10 atoms, 450 k-points, 174 bands, k·p interpolation between the k-points): 2.4 min on 16 vCPUs (Intel Xeon)."]}}